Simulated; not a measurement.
{"formula": "CaAg2Bi2", "space_group": "Cmcm", "property": "relaxed structure and formation energy", "method": {"name": "r²SCAN+rVV10", "program": "dft"}, "notes": ["A learned potential took the relaxation's first steps, and DFT finished it. No distortion of lower symmetry was looked for, except any that an order of spins or orbitals brings, so the crystal may be unstable against one.", "The values with spin–orbit coupling rest on a further run, with no atom moved. All the others leave it out.", "The hull is built from a list of measured and predicted phases of these elements, in the same method. Most of those were relaxed by a learned potential and then loosely by DFT, which in a few left the potential's cell as it was.", "In our tests the cohesive energies of 22 transition metals missed by 0.4 eV per atom on average, and a compound carries its elements' errors in proportion.", "Without spin–orbit coupling, which lowers free atoms of Tl, Pb, Bi and Po, the cohesive energy is too high.", "The states at the Fermi level are averaged over about 0.1 eV.", "A label such as Ag1 counts that element's sites, in the structure's order.", "The formation energy is relative to fcc Ca, fcc Ag and rhombohedral Bi.", "Our list of phases has no other structure of this formula, so none was compared."], "values": {"formation_energy_eV_per_atom": -0.339, "energy_above_hull_meV_per_atom": 51, "cohesive_energy_eV_per_atom": 3.07, "band_gap_eV": 0.0, "states_at_fermi_level_per_eV_per_atom": 0.45, "unenhanced_sommerfeld_coefficient_mJ_per_K2_per_mol_of_atoms": 1.07, "density_g_per_cm3": 8.98, "volume_Å3_per_atom": 24.93, "magnetic_order": "none", "formation_energy_with_spin_orbit_eV_per_atom": -0.34, "band_gap_with_spin_orbit_eV": 0.0, "states_at_fermi_level_with_spin_orbit_per_eV_per_atom": 0.37, "dimensions_of_bonding": 3, "is_polar": false, "nearest_neighbours_Å": {"Ag–Ag": 2.83, "Ag–Bi": 2.92, "Bi–Bi": 3.24, "Ca–Bi": 3.31}, "neighbours": {"Ca": "8 Bi (4 at 3.31, 2 at 3.44 and 2 at 3.48 Å) and 4 Ag (2 at 3.38 and 2 at 3.39 Å) [distorted cuboctahedron]", "Ag1": "8 Ag (4 at 2.83 and 4 at 3.24 Å), 2 Bi at 2.93 Å and 2 Ca at 3.39 Å", "Ag2": "8 Ag (2 at 2.83, 2 at 2.85 and 4 at 3.24 Å), 2 Bi at 2.92 Å and 2 Ca at 3.38 Å [distorted cuboctahedron]", "Bi1": "4 Ag (2 at 2.92 and 2 at 2.93 Å) and 4 Ca at 3.31 Å", "Bi2": "4 Bi at 3.24 Å and 4 Ca (2 at 3.44 and 2 at 3.48 Å)"}, "lowest_mixture_of_other_formulas": [{"formula": "CaAgBi", "space_group": "P6_3mc", "share_of_atoms": 0.6, "formation_energy_eV_per_atom": -0.65, "structure_is_from": "the Materials Project"}, {"formula": "Ag", "share_of_atoms": 0.2}, {"formula": "Bi", "share_of_atoms": 0.2}], "energy_above_that_mixture_meV_per_atom": 51}, "structure": {"cell": {"a": 4.584, "b": 23.693, "c": 4.59}, "sites": [["Ca", "4c", 0, 0.1404, 0.25], ["Ag", "4c", 0, 0.5348, 0.25], ["Ag", "4c", 0, 0.9644, 0.25], ["Bi", "4c", 0, 0.3881, 0.25], ["Bi", "4c", 0, 0.7489, 0.25]], "relaxed_in": "r²SCAN+rVV10", "before_relaxation": {"source": "a calculated one from the Alexandria database", "space_group": "Cmcm", "cell": {"a": 4.672, "b": 23.984, "c": 4.61}, "sites": [["Ca", "4c", 0, 0.1388, 0.25], ["Ag", "4c", 0, 0.5357, 0.25], ["Ag", "4c", 0, 0.9637, 0.25], ["Bi", "4c", 0, 0.3863, 0.25], ["Bi", "4c", 0, 0.7498, 0.25]]}}, "notes_on_the_results": {"notes": ["The relaxed crystal is itself among the listed phases, one from Alexandria.", "No lower state came from starting with parallel spins."], "on_the_method": {"known_error": "On compounds with a large volume per atom in our tests, it missed measured formation enthalpies by 0.06 eV per atom and volumes by 1.7% on average. Its competing phases and elements may have used any of our builds. Put on one zero, their energies agreed within 0.13 meV per atom in nine of ten, but about one magnetic run in fifty ended in another state."}}, "run_times": {"relaxation_and_ground_state": ["The learned potential PET-MAD, first guess at the structure, which DFT may not use (10 atoms): 11 s on 4 vCPUs (Intel Xeon).", "r²SCAN+rVV10 single point, 2 runs (10 atoms): 15 s (48 k-points, spin-polarised) and 15 s (128 k-points, light settings) on 4 vCPUs (AMD EPYC).", "r²SCAN+rVV10 single point, 3 runs (10 atoms): from 6 s (128 k-points, spin-polarised, light settings) to 11 s (432 k-points) on 16 vCPUs (AMD EPYC), summing to 25 s.", "r²SCAN+rVV10 relaxation, 2 runs (10 atoms): 13 s (144 k-points, 5 steps) and 22 s (432 k-points, 4 steps) on 16 vCPUs (AMD EPYC).", "r²SCAN+rVV10 single point with band energies (10 atoms, 243 k-points, bands at 152 k-points): 13 s on 16 vCPUs (AMD EPYC).", "r²SCAN+rVV10 single point with density of states (10 atoms, 100 k-points, 800-point k-mesh for the density of states): 13 s on 16 vCPUs (AMD EPYC).", "r²SCAN+rVV10+SOC single point with density of states (10 atoms, 100 k-points, 800-point k-mesh for the density of states): 38 s on 16 vCPUs (AMD EPYC).", "Together these used 36 vCPU-minutes."]}}